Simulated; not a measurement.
{"series": "Ions by the loss of Cl from MoCl3X2, in the gas", "what_changes": "the ligand X", "about": "These values are gathered from the members' own records, and the series may have further members that aren't given here. A pair of members is compared in the methods that have both. The methods disagree on it if two put it in opposite orders, each by more than any stated margin, and it's otherwise too close to tell if one is within that margin. Signs are counted likewise. A percentage is null where the mean size is within the margin. Agreement between methods doesn't show that they're right.", "quantities": [{"quantity": "the threshold at 0 K of dissociative attachment, with the electron on what is lost, in eV", "methods_and_checks": ["A threshold is the least energy that an electron has to bring for the parts at rest, with no barrier or resonance calculated, and a negative one means that the step gives out energy. Single points in PySCF, in a triple-zeta basis with diffuse functions (quadruple zeta for CCSD(T)), on ωB97X-D3(BJ) structures, with a shared spin–orbit shift and, unless the value is vertical, zero-point energy. A member may never have been made. Each ion has the lowest form that any start reached. Other isomers weren't searched for, and may lie lower. Thresholds of attachment aren't checked against measurements."], "members": [{"member": "e⁻ + MoH2Cl3 → MoH2Cl2 + Cl⁻ (X = H)", "ωB97M-V": -0.37, "PBE0-D3(BJ)": -0.21, "r²SCAN-D4": -0.19, "B2GP-PLYP-D3(BJ)": -0.15, "CCSD(T)": -0.22}, {"member": "e⁻ + MoF2Cl3 → MoF2Cl2 + Cl⁻ (X = F)", "ωB97M-V": -1.43, "PBE0-D3(BJ)": -1.23, "r²SCAN-D4": -0.97, "B2GP-PLYP-D3(BJ)": -1.14, "CCSD(T)": -1.24}, {"member": "e⁻ + MoCl3Br2 → MoCl2Br2 + Cl⁻ (X = Br)", "ωB97M-V": -1.91, "PBE0-D3(BJ)": -1.67, "r²SCAN-D4": -1.52, "B2GP-PLYP-D3(BJ)": -1.46, "CCSD(T)": -1.66}], "agreement": {"margin": 0.05, "all methods": {"on_each_member's_sign": {"agree": 3, "disagree": 0}, "on_each_pair's_order": {"agree": 3, "disagree": 0}}, "PBE0-D3(BJ) against ωB97M-V": {"on_each_member's_sign": {"agree": 3, "disagree": 0}, "on_each_pair's_order": {"agree": 3, "disagree": 0}, "mean_difference": 0.2, "mean_absolute_difference_as_percent_of_the_mean_size": 16.2, "mean_absolute_difference_in_changes_between_members_as_percent_of_their_mean_size": 5.2}, "r²SCAN-D4 against ωB97M-V": {"on_each_member's_sign": {"agree": 3, "disagree": 0}, "on_each_pair's_order": {"agree": 3, "disagree": 0}, "mean_difference": 0.343, "mean_absolute_difference_as_percent_of_the_mean_size": 27.8, "mean_absolute_difference_in_changes_between_members_as_percent_of_their_mean_size": 18.2}, "B2GP-PLYP-D3(BJ) against ωB97M-V": {"on_each_member's_sign": {"agree": 3, "disagree": 0}, "on_each_pair's_order": {"agree": 3, "disagree": 0}, "mean_difference": 0.32, "mean_absolute_difference_as_percent_of_the_mean_size": 25.9, "mean_absolute_difference_in_changes_between_members_as_percent_of_their_mean_size": 14.9}, "CCSD(T) against ωB97M-V": {"on_each_member's_sign": {"agree": 3, "disagree": 0}, "on_each_pair's_order": {"agree": 3, "disagree": 0}, "mean_difference": 0.197, "mean_absolute_difference_as_percent_of_the_mean_size": 15.9, "mean_absolute_difference_in_changes_between_members_as_percent_of_their_mean_size": 6.5}}}, {"quantity": "the threshold at 0 K of dissociative ionisation, in eV", "methods_and_checks": ["A threshold is the least energy that an electron has to bring for the parts at rest, with no barrier or resonance calculated, and a negative one means that the step gives out energy. Single points in PySCF, in a triple-zeta basis with diffuse functions (quadruple zeta for CCSD(T)), on ωB97X-D3(BJ) structures, with a shared spin–orbit shift and, unless the value is vertical, zero-point energy. A member may never have been made. Each ion has the lowest form that any start reached. Other isomers weren't searched for, and may lie lower. The check that follows covers only the members that are marked as within it. On 16 measured thresholds of dissociative ionisation (of halomethanes, three hydrides and three carbonyls), ωB97M-V is off by a mean of 0.25 eV (2.1%), which passes the limit of 3% that was set beforehand, as do its trends."], "members": [{"member": "e⁻ + MoH2Cl3 → MoH2Cl2⁺ (rearranged) + Cl + 2 e⁻ (X = H)", "note": "MoH2Cl2⁺ has 1 new H–H contact at a bonding distance (0.79 Å). So this value isn't comparable with an intact ion's. The methods disagree on the spin of MoH2Cl2⁺: the doublet is lower in r²SCAN-D4, by up to 0.07 eV. The relaxed MoH2Cl2⁺ is taken as the quartet in every method.", "ωB97M-V": 11.94, "PBE0-D3(BJ)": 11.97, "r²SCAN-D4": 12.16, "B2GP-PLYP-D3(BJ)": 12.03, "CCSD(T)": 12.05}, {"member": "e⁻ + MoF2Cl3 → MoF2Cl2⁺ + Cl + 2 e⁻ (X = F)", "ωB97M-V": 11.34, "PBE0-D3(BJ)": 11.35, "r²SCAN-D4": 11.42, "B2GP-PLYP-D3(BJ)": 11.31, "CCSD(T)": 11.34}, {"member": "e⁻ + MoCl3Br2 → MoCl2Br2⁺ + Cl + 2 e⁻ (X = Br)", "ωB97M-V": 10.47, "PBE0-D3(BJ)": 10.44, "r²SCAN-D4": 10.45, "B2GP-PLYP-D3(BJ)": 10.37, "CCSD(T)": 10.43}], "agreement": {"margin": 0.05, "all methods": {"on_each_member's_sign": {"agree": 3, "disagree": 0}, "on_each_pair's_order": {"agree": 3, "disagree": 0}}, "PBE0-D3(BJ) against ωB97M-V": {"on_each_member's_sign": {"agree": 3, "disagree": 0}, "on_each_pair's_order": {"agree": 3, "disagree": 0}, "mean_difference": 0.00333, "mean_absolute_difference_as_percent_of_the_mean_size": 0.2, "mean_absolute_difference_in_changes_between_members_as_percent_of_their_mean_size": 4.1}, "r²SCAN-D4 against ωB97M-V": {"on_each_member's_sign": {"agree": 3, "disagree": 0}, "on_each_pair's_order": {"agree": 3, "disagree": 0}, "mean_difference": 0.0933, "mean_absolute_difference_as_percent_of_the_mean_size": 0.9, "mean_absolute_difference_in_changes_between_members_as_percent_of_their_mean_size": 16.3}, "B2GP-PLYP-D3(BJ) against ωB97M-V": {"on_each_member's_sign": {"agree": 3, "disagree": 0}, "on_each_pair's_order": {"agree": 3, "disagree": 0}, "mean_difference": -0.0133, "mean_absolute_difference_as_percent_of_the_mean_size": 0.7, "mean_absolute_difference_in_changes_between_members_as_percent_of_their_mean_size": 12.9}, "CCSD(T) against ωB97M-V": {"on_each_member's_sign": {"agree": 3, "disagree": 0}, "on_each_pair's_order": {"agree": 3, "disagree": 0}, "mean_difference": 0.0233, "mean_absolute_difference_as_percent_of_the_mean_size": 0.4, "mean_absolute_difference_in_changes_between_members_as_percent_of_their_mean_size": 10.2}}}, {"quantity": "the threshold at 0 K of dissociative attachment, with the electron on what remains, in eV", "methods_and_checks": ["A threshold is the least energy that an electron has to bring for the parts at rest, with no barrier or resonance calculated, and a negative one means that the step gives out energy. Single points in PySCF, in a triple-zeta basis with diffuse functions (quadruple zeta for CCSD(T)), on ωB97X-D3(BJ) structures, with a shared spin–orbit shift and, unless the value is vertical, zero-point energy. A member may never have been made. Each ion has the lowest form that any start reached. Other isomers weren't searched for, and may lie lower. Thresholds of attachment aren't checked against measurements."], "members": [{"member": "e⁻ + MoH2Cl3 → MoH2Cl2⁻ + Cl (X = H)", "ωB97M-V": 0.74, "PBE0-D3(BJ)": 0.94, "r²SCAN-D4": 1.11, "B2GP-PLYP-D3(BJ)": 1.01, "CCSD(T)": 0.84}, {"member": "e⁻ + MoF2Cl3 → MoF2Cl2⁻ + Cl (X = F)", "note": "CCSD(T) is unsure, since its triples move it by 0.83 eV for this value.", "ωB97M-V": -0.54, "PBE0-D3(BJ)": -0.2, "r²SCAN-D4": 0.26, "B2GP-PLYP-D3(BJ)": -0.16, "CCSD(T)": -0.37}, {"member": "e⁻ + MoCl3Br2 → MoCl2Br2⁻ + Cl (X = Br)", "note": "CCSD(T) is unsure, since its triples move it by 0.90 eV for this value.", "ωB97M-V": -1.33, "PBE0-D3(BJ)": -0.91, "r²SCAN-D4": -0.55, "B2GP-PLYP-D3(BJ)": -0.63, "CCSD(T)": -1.02}], "agreement": {"margin": 0.05, "all methods": {"on_each_member's_sign": {"agree": 2, "disagree": 1}, "on_each_pair's_order": {"agree": 3, "disagree": 0}}, "PBE0-D3(BJ) against ωB97M-V": {"on_each_member's_sign": {"agree": 3, "disagree": 0}, "on_each_pair's_order": {"agree": 3, "disagree": 0}, "mean_difference": 0.32, "mean_absolute_difference_as_percent_of_the_mean_size": 36.8, "mean_absolute_difference_in_changes_between_members_as_percent_of_their_mean_size": 10.6}, "r²SCAN-D4 against ωB97M-V": {"on_each_member's_sign": {"agree": 2, "disagree": 1}, "on_each_pair's_order": {"agree": 3, "disagree": 0}, "mean_difference": 0.65, "mean_absolute_difference_as_percent_of_the_mean_size": 74.7, "mean_absolute_difference_in_changes_between_members_as_percent_of_their_mean_size": 20.8}, "B2GP-PLYP-D3(BJ) against ωB97M-V": {"on_each_member's_sign": {"agree": 3, "disagree": 0}, "on_each_pair's_order": {"agree": 3, "disagree": 0}, "mean_difference": 0.45, "mean_absolute_difference_as_percent_of_the_mean_size": 51.7, "mean_absolute_difference_in_changes_between_members_as_percent_of_their_mean_size": 20.8}, "CCSD(T) against ωB97M-V": {"on_each_member's_sign": {"agree": 3, "disagree": 0}, "on_each_pair's_order": {"agree": 3, "disagree": 0}, "mean_difference": 0.193, "mean_absolute_difference_as_percent_of_the_mean_size": 22.2, "mean_absolute_difference_in_changes_between_members_as_percent_of_their_mean_size": 10.1}}}]}